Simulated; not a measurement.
{"series": "Wet etching by HF, with 3 further water molecules: Si(OH)₃ bound to a precursor's leftover group", "what_changes": "the group that leaves", "about": "These values are gathered from the members' own records, and the series may have further members that aren't given here. A pair of members is compared in the methods that have both. The methods disagree on it if two put it in opposite orders, each by more than any stated margin, and it's otherwise too close to tell if one is within that margin. Signs are counted likewise. A percentage is null where the mean size is within the margin. Agreement between methods doesn't show that they're right.", "quantities": [{"quantity": "the free-energy barrier at 25 °C, in kJ/mol, as the largest rise from the separate reactants, their complex or an intermediate", "methods_and_checks": ["Each cluster is a free molecule, whose name gives the bond that breaks after a dash, or as atoms 1 and 2 of its SMILES, and one step's rate isn't a film's etch rate. The functionals' values are def2-TZVPD single points by PySCF 2.15.1, in SMD water unless another continuum is named, on B3LYP-D4's structures, which a learned potential proposed, and with B3LYP-D4's vibrations. Any CCSD(T) is Psi4 1.11's DLPNO, with MP2's correction to the basis limit and ωB97M-V's solvation. The separate reactants are the cluster alone, and the etchant with its waters, each at 1 mol/L but for water, which is pure. Every method's barrier is along the path whose top is the lowest found by ωB97M-V, though it may start from a minimum beside that path, and every method's highest free energy is on that same path, which needn't be the lowest by the other methods. These calculations missed their check against measurements. ωB97M-V's barriers are 13 kJ/mol (17%) off on average for molecules in water, and order 49 of 53 clearly different pairs rightly, but its differences are about as far off as the measured ones are large. Against films' etch rates it's 27 kJ/mol (30%) off for Si, Ge and their compounds, and 44 (54%) too low for metals' oxides. It orders only 24 of 35 clear pairs of films rightly, and wrongly makes nitride faster than silica in dilute HF, and Ge slower than Si in H₂O₂."], "members": [{"member": "Si(OH)₃–OH", "note": "Associative.", "ωB97M-V": 64.0, "PBE0-D3(BJ)": 66.2, "r²SCAN-D4": 57.3, "LC-ωPBE-D3(BJ)": 68.7, "CCSD(T)": 72.3, "ωB97M-V in C-PCM": 70.6}, {"member": "Si(OH)₃–OCH₃", "note": "Associative.", "ωB97M-V": 63.5, "PBE0-D3(BJ)": 65.4, "r²SCAN-D4": 56.1, "LC-ωPBE-D3(BJ)": 68.1, "CCSD(T)": 72.1, "ωB97M-V in C-PCM": 70.1}, {"member": "Si(OH)₃–OC₂H₅", "note": "Associative.", "ωB97M-V": 65.4, "PBE0-D3(BJ)": 67.8, "r²SCAN-D4": 58.4, "LC-ωPBE-D3(BJ)": 70.4, "CCSD(T)": 73.8, "ωB97M-V in C-PCM": 71.4}, {"member": "Si(OH)₃–OC(O)CH₃", "note": "Associative.", "ωB97M-V": 39.1, "PBE0-D3(BJ)": 40.2, "r²SCAN-D4": 31.7, "LC-ωPBE-D3(BJ)": 41.0, "ωB97M-V in C-PCM": 47.6}], "agreement": {"margin": 4.0, "all methods": {"on_each_member's_sign": {"agree": 4, "disagree": 0}, "on_each_pair's_order": {"agree": 3, "disagree": 0, "too_close_to_tell": 3}}, "PBE0-D3(BJ) against ωB97M-V": {"on_each_member's_sign": {"agree": 4, "disagree": 0}, "on_each_pair's_order": {"agree": 3, "disagree": 0, "too_close_to_tell": 3}, "mean_difference": 1.9, "mean_absolute_difference_as_percent_of_the_mean_size": 3.3, "mean_absolute_difference_in_changes_between_members_as_percent_of_their_mean_size": 5.3}, "r²SCAN-D4 against ωB97M-V": {"on_each_member's_sign": {"agree": 4, "disagree": 0}, "on_each_pair's_order": {"agree": 3, "disagree": 0, "too_close_to_tell": 3}, "mean_difference": -7.13, "mean_absolute_difference_as_percent_of_the_mean_size": 12.3, "mean_absolute_difference_in_changes_between_members_as_percent_of_their_mean_size": 3.1}, "LC-ωPBE-D3(BJ) against ωB97M-V": {"on_each_member's_sign": {"agree": 4, "disagree": 0}, "on_each_pair's_order": {"agree": 3, "disagree": 0, "too_close_to_tell": 3}, "mean_difference": 4.05, "mean_absolute_difference_as_percent_of_the_mean_size": 7.0, "mean_absolute_difference_in_changes_between_members_as_percent_of_their_mean_size": 11.8}, "ωB97M-V in C-PCM against ωB97M-V": {"on_each_member's_sign": {"agree": 4, "disagree": 0}, "on_each_pair's_order": {"agree": 3, "disagree": 0, "too_close_to_tell": 3}, "mean_difference": 6.92, "mean_absolute_difference_as_percent_of_the_mean_size": 11.9, "mean_absolute_difference_in_changes_between_members_as_percent_of_their_mean_size": 9.4}, "CCSD(T) against ωB97M-V": {"on_each_member's_sign": {"agree": 3, "disagree": 0}, "on_each_pair's_order": {"agree": 0, "disagree": 0, "too_close_to_tell": 3}, "mean_difference": 8.43, "mean_absolute_difference_as_percent_of_the_mean_size": 13.1, "mean_absolute_difference_in_changes_between_members_as_percent_of_their_mean_size": null}}}, {"quantity": "the path's highest free energy above the separate reactants at 25 °C, in kJ/mol", "methods_and_checks": ["Each cluster is a free molecule, whose name gives the bond that breaks after a dash, or as atoms 1 and 2 of its SMILES, and one step's rate isn't a film's etch rate. The functionals' values are def2-TZVPD single points by PySCF 2.15.1, in SMD water unless another continuum is named, on B3LYP-D4's structures, which a learned potential proposed, and with B3LYP-D4's vibrations. Any CCSD(T) is Psi4 1.11's DLPNO, with MP2's correction to the basis limit and ωB97M-V's solvation. The separate reactants are the cluster alone, and the etchant with its waters, each at 1 mol/L but for water, which is pure. Every method's barrier is along the path whose top is the lowest found by ωB97M-V, though it may start from a minimum beside that path, and every method's highest free energy is on that same path, which needn't be the lowest by the other methods. These calculations missed their check against measurements. ωB97M-V's barriers are 13 kJ/mol (17%) off on average for molecules in water, and order 49 of 53 clearly different pairs rightly, but its differences are about as far off as the measured ones are large. Against films' etch rates it's 27 kJ/mol (30%) off for Si, Ge and their compounds, and 44 (54%) too low for metals' oxides. It orders only 24 of 35 clear pairs of films rightly, and wrongly makes nitride faster than silica in dilute HF, and Ge slower than Si in H₂O₂."], "members": [{"member": "Si(OH)₃–OH", "ωB97M-V": 64.0, "PBE0-D3(BJ)": 66.2, "r²SCAN-D4": 57.3, "LC-ωPBE-D3(BJ)": 68.7, "CCSD(T)": 72.3, "ωB97M-V in C-PCM": 70.6}, {"member": "Si(OH)₃–OCH₃", "ωB97M-V": 63.5, "PBE0-D3(BJ)": 65.4, "r²SCAN-D4": 56.1, "LC-ωPBE-D3(BJ)": 68.1, "CCSD(T)": 72.1, "ωB97M-V in C-PCM": 70.1}, {"member": "Si(OH)₃–OC₂H₅", "ωB97M-V": 65.4, "PBE0-D3(BJ)": 67.8, "r²SCAN-D4": 58.4, "LC-ωPBE-D3(BJ)": 70.4, "CCSD(T)": 73.8, "ωB97M-V in C-PCM": 71.4}, {"member": "Si(OH)₃–OC(O)CH₃", "ωB97M-V": 39.1, "PBE0-D3(BJ)": 40.2, "r²SCAN-D4": 31.7, "LC-ωPBE-D3(BJ)": 41.0, "ωB97M-V in C-PCM": 47.6}], "agreement": {"margin": 4.0, "all methods": {"on_each_member's_sign": {"agree": 4, "disagree": 0}, "on_each_pair's_order": {"agree": 3, "disagree": 0, "too_close_to_tell": 3}}, "PBE0-D3(BJ) against ωB97M-V": {"on_each_member's_sign": {"agree": 4, "disagree": 0}, "on_each_pair's_order": {"agree": 3, "disagree": 0, "too_close_to_tell": 3}, "mean_difference": 1.9, "mean_absolute_difference_as_percent_of_the_mean_size": 3.3, "mean_absolute_difference_in_changes_between_members_as_percent_of_their_mean_size": 5.3}, "r²SCAN-D4 against ωB97M-V": {"on_each_member's_sign": {"agree": 4, "disagree": 0}, "on_each_pair's_order": {"agree": 3, "disagree": 0, "too_close_to_tell": 3}, "mean_difference": -7.13, "mean_absolute_difference_as_percent_of_the_mean_size": 12.3, "mean_absolute_difference_in_changes_between_members_as_percent_of_their_mean_size": 3.1}, "LC-ωPBE-D3(BJ) against ωB97M-V": {"on_each_member's_sign": {"agree": 4, "disagree": 0}, "on_each_pair's_order": {"agree": 3, "disagree": 0, "too_close_to_tell": 3}, "mean_difference": 4.05, "mean_absolute_difference_as_percent_of_the_mean_size": 7.0, "mean_absolute_difference_in_changes_between_members_as_percent_of_their_mean_size": 11.8}, "ωB97M-V in C-PCM against ωB97M-V": {"on_each_member's_sign": {"agree": 4, "disagree": 0}, "on_each_pair's_order": {"agree": 3, "disagree": 0, "too_close_to_tell": 3}, "mean_difference": 6.92, "mean_absolute_difference_as_percent_of_the_mean_size": 11.9, "mean_absolute_difference_in_changes_between_members_as_percent_of_their_mean_size": 9.4}, "CCSD(T) against ωB97M-V": {"on_each_member's_sign": {"agree": 3, "disagree": 0}, "on_each_pair's_order": {"agree": 0, "disagree": 0, "too_close_to_tell": 3}, "mean_difference": 8.43, "mean_absolute_difference_as_percent_of_the_mean_size": 13.1, "mean_absolute_difference_in_changes_between_members_as_percent_of_their_mean_size": null}}}, {"quantity": "the free energy of the whole reaction with the neutral reagent, between separate molecules with no explicit water at 25 °C, in kJ/mol", "methods_and_checks": ["Each cluster is a free molecule, whose name gives the bond that breaks after a dash, or as atoms 1 and 2 of its SMILES, and one step's rate isn't a film's etch rate. The functionals' values are def2-TZVPD single points by PySCF 2.15.1, in SMD water unless another continuum is named, on B3LYP-D4's structures, which a learned potential proposed, and with B3LYP-D4's vibrations. Any CCSD(T) is Psi4 1.11's DLPNO, with MP2's correction to the basis limit and ωB97M-V's solvation. The separate reactants are the cluster alone, and the etchant with its waters, each at 1 mol/L but for water, which is pure.", "Against eight measured equilibria, ωB97M-V's net reactions are 28 kJ/mol (109%) too favourable for the four in which HF replaces a borate's OH, and 6 (47%) off on average for the rest.", "Against the NBS tables (Wagman et al., J. Phys. Chem. Ref. Data 11, Suppl. 2, 1982), ωB97M-V in SMD hydrates a lone HF 14 kJ/mol (43%) too weakly, and a water 4 kJ/mol (16%) too strongly, which by itself makes the side with HF too high."], "members": [{"member": "Si(OH)₃–OH", "ωB97M-V": -34.2, "PBE0-D3(BJ)": -32.8, "r²SCAN-D4": -36.2, "LC-ωPBE-D3(BJ)": -33.0, "CCSD(T)": -35.1, "ωB97M-V in C-PCM": -31.8}, {"member": "Si(OH)₃–OCH₃", "ωB97M-V": -43.4, "PBE0-D3(BJ)": -43.2, "r²SCAN-D4": -46.6, "LC-ωPBE-D3(BJ)": -42.4, "CCSD(T)": -43.6, "ωB97M-V in C-PCM": -41.1}, {"member": "Si(OH)₃–OC₂H₅", "ωB97M-V": -43.5, "PBE0-D3(BJ)": -43.2, "r²SCAN-D4": -46.6, "LC-ωPBE-D3(BJ)": -41.9, "CCSD(T)": -43.8, "ωB97M-V in C-PCM": -41.3}, {"member": "Si(OH)₃–OC(O)CH₃", "ωB97M-V": -57.5, "PBE0-D3(BJ)": -57.8, "r²SCAN-D4": -60.9, "LC-ωPBE-D3(BJ)": -57.1, "CCSD(T)": -57.7, "ωB97M-V in C-PCM": -55.1}], "agreement": {"margin": 4.0, "all methods": {"on_each_member's_sign": {"agree": 4, "disagree": 0}, "on_each_pair's_order": {"agree": 5, "disagree": 0, "too_close_to_tell": 1}}, "PBE0-D3(BJ) against ωB97M-V": {"on_each_member's_sign": {"agree": 4, "disagree": 0}, "on_each_pair's_order": {"agree": 5, "disagree": 0, "too_close_to_tell": 1}, "mean_difference": 0.4, "mean_absolute_difference_as_percent_of_the_mean_size": 1.2, "mean_absolute_difference_in_changes_between_members_as_percent_of_their_mean_size": 7.4}, "r²SCAN-D4 against ωB97M-V": {"on_each_member's_sign": {"agree": 4, "disagree": 0}, "on_each_pair's_order": {"agree": 5, "disagree": 0, "too_close_to_tell": 1}, "mean_difference": -2.93, "mean_absolute_difference_as_percent_of_the_mean_size": 6.6, "mean_absolute_difference_in_changes_between_members_as_percent_of_their_mean_size": 6.1}, "LC-ωPBE-D3(BJ) against ωB97M-V": {"on_each_member's_sign": {"agree": 4, "disagree": 0}, "on_each_pair's_order": {"agree": 5, "disagree": 0, "too_close_to_tell": 1}, "mean_difference": 1.05, "mean_absolute_difference_as_percent_of_the_mean_size": 2.4, "mean_absolute_difference_in_changes_between_members_as_percent_of_their_mean_size": 5.4}, "CCSD(T) against ωB97M-V": {"on_each_member's_sign": {"agree": 4, "disagree": 0}, "on_each_pair's_order": {"agree": 5, "disagree": 0, "too_close_to_tell": 1}, "mean_difference": -0.4, "mean_absolute_difference_as_percent_of_the_mean_size": 0.9, "mean_absolute_difference_in_changes_between_members_as_percent_of_their_mean_size": 3.1}, "ωB97M-V in C-PCM against ωB97M-V": {"on_each_member's_sign": {"agree": 4, "disagree": 0}, "on_each_pair's_order": {"agree": 5, "disagree": 0, "too_close_to_tell": 1}, "mean_difference": 2.33, "mean_absolute_difference_as_percent_of_the_mean_size": 5.2, "mean_absolute_difference_in_changes_between_members_as_percent_of_their_mean_size": 1.0}}}]}